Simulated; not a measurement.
{"formula": "RbCeIn2Cl6", "space_group": "R3", "property": "Bader charges", "method": {"name": "r²SCAN+U (U = 1 eV on Ce), with Bader's analysis of the density", "program": "our DFT code", "known_error": "In our tests on over 100 crystals, our DFT code's and VASP's mean charges of an element differed by 0.01 e in the median, and by about 0.3 e at most, in perchlorates, where our DFT code's match a calculation with all the electrons."}, "notes": ["A Bader charge is not an oxidation state: in a salt it's usually smaller, and in an alloy it also counts how the atoms share the space.", "Our own script averages the atoms' charges, and gives any maximum of the density on a bond between two like atoms of a non-metal or metalloid to those atoms.", "The remaining notes are on the crystal's structure and ground state.", "In our tests on UO₂, CeO₂ and CeF₃, the gap in r²SCAN+U was about 1 to 3 eV too narrow (against the measured gaps in Chen and Kaltsoyannis, J. Phys. Chem. C 126, 11426, 2022; Lukens et al., Chemical Science, 2023; and Itoh et al., Journal of Luminescence, 2009).", "r²SCAN+U can choose the wrong magnetic order, or give one to a crystal that really has none."], "caution": "The crystal's structure or ground state is in some doubt; see the notes after the results.", "structure": {"cell": {"a": 8.03, "c": 19.168}, "sites": [["Rb", "3a", 0, 0, 0], ["Ce", "3a", 0, 0, 0.4839], ["In", "3a", 0, 0, 0.271], ["In", "3a", 0, 0, 0.7797], ["Cl", "9b", 0.0043, 0.2618, 0.3864], ["Cl", "9b", 0.0045, 0.6011, 0.2192]], "relaxed_in": "r²SCAN+U (U = 1 eV on Ce)", "starting_structure": "a calculated one from the Alexandria database"}, "values": {"mean_charges_e": {"Rb": 0.88, "Ce": 2.09, "In": 0.8, "Cl": -0.76}, "mean_basin_volumes_Å3": {"Rb": 28.1, "Ce": 20.6, "In": 34.0, "Cl": 36.6}}, "ground_state": {"method": "r²SCAN+U", "program": "our DFT code", "energy_above_hull_meV_per_atom": 54, "magnetic_order": "ferromagnetic", "kind_of_order_is_decided_in_this_method": false}, "notes_on_the_results": {"notes": ["The basins leave out 6% of the cell, where the density is under 0.001 electrons per bohr³.", "The remaining notes are on the crystal's structure and ground state.", "The magnetic order is undecided, since the lowest states are too close to rank with confidence. The spins lie 7.9 Å or more apart and hardly couple, so they would be paramagnetic at all but the lowest temperatures."]}, "run_times": {"this_property": ["Our DFT code, r²SCAN+U single point with Bader charges (10 atoms, 128 k-points, spin-polarised): 46 s on 16 vCPUs (Intel Xeon)."]}}